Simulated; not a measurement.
{"formula": "Ca2YAg", "space_group": "P4mm", "property": "orbital make-up of the electronic states", "method": {"name": "r²SCAN, with Löwdin's projections of the states", "program": "our DFT code", "known_error": "In our tests on 61 crystals, our DFT code and VASP agreed within 0.05 eV on a centre and 1 point on a share nine times in ten, but another choice of orbitals often changes a share by 10 to 60% of itself, and typically moves a centre by 0.1 eV, or by 0.3 for an early metal's d and 0.7 for a metal's p."}, "notes": ["Our DFT code projects the states on free atoms' orbitals, made orthogonal by Löwdin's method, and our own script averages over energy, so counts and shares are approximate.", "A shell's centre is the mean energy of the middle 80% of its filled states, over all its element's atoms, and its marks are the means around their 10% and 90% points. Its count includes its share of the bonds, so a formally empty shell has one too.", "Energies are from the Fermi level, and states are counted down to −12 eV, or −17 for Y 4d. A shell may have gaps between its marks, so its centre is a mean and needn't be a level. Weight in a distant band can pull a mark far out, and the centre too.", "Densities of states are of both spins, and are converged to about 5%, except beside narrow peaks and in dips. Those at the Fermi level are averaged over about 0.1 eV, so beside a steep edge they take in its tail.", "The rest of the states lies in shells that aren't named, such as most elements' outer s, or in no orbital, as between the atoms. Most metals' empty p shells aren't projected on, so their neighbours' counts and shares take in part of that weight.", "The empty d shell of Ca is projected on for the shares, and not for the counts.", "The d shells of Ca and Y are wide enough to take in part of the neighbours' states, so their weight in the filled states and at the Fermi level can be too high.", "The remaining notes are on the crystal's structure and ground state.", "r²SCAN can give a metal moments that are too large, or that the real one lacks, and can choose the wrong order."], "caution": "The crystal's structure or ground state is in some doubt; see the notes after the results.", "structure": {"cell": {"a": 3.698, "c": 9.501}, "sites": [["Ca", "1a", 0, 0, 0], ["Ca", "1b", 0.5, 0.5, 0.3304], ["Y", "1a", 0, 0, 0.6286], ["Ag", "1b", 0.5, 0.5, 0.796]], "relaxed_in": "r²SCAN", "starting_structure": "a calculated one from the Alexandria database"}, "values": {"filled_shells": {"Y 4d": {"electrons_per_atom": 2.3, "centre_eV": -1.2, "lower_mark_eV": -4.1, "upper_mark_eV": -0.2}, "Ag 4d": {"electrons_per_atom": 9.8, "centre_eV": -5.15, "lower_mark_eV": -5.4, "upper_mark_eV": -4.9}}, "states_at_the_fermi_level_per_eV_per_atom": 0.6, "mean_states_per_eV_per_atom_in_ranges_from_the_fermi_level": {"−1.5 to 0 eV": 0.69, "−0.3 to 0 eV": 0.86, "0 to 0.3 eV": 0.62, "0 to 1.5 eV": 1.14}, "shares_at_the_fermi_level_percent": {"Y 4d": 41, "Ca 3d": 29, "Ag 4d": 2, "the rest": 28}, "states_at_the_fermi_level_per_eV_per_atom_of_its_element": {"Ca 3d": 0.35, "Y 4d": 0.98, "Ag 4d": 0.047}}, "ground_state": {"method": "r²SCAN", "program": "our DFT code", "energy_above_hull_meV_per_atom": 56, "magnetic_order": "ferromagnetic", "kind_of_order_is_decided_in_this_method": false}, "notes_on_the_results": {"notes": ["Within 1.5 eV of the Fermi level the density of states, per eV and atom and averaged over about 0.1 eV, is highest (1.87) at the upper end of that range. Within 1.5 eV of the Fermi level it is lowest (0.41) at the lower end of that range.", "The remaining notes are on the crystal's structure and ground state.", "The magnetic order is undecided, since a rougher run with opposed spins, which are slight within the atomic spheres, ended near or below parallel spins and wasn't followed up."]}, "run_times": {"this_property": ["Our DFT code, r²SCAN single point with density of states, 4 runs (4 atoms, 2,268-point k-mesh for the density of states, spin-polarised): from 31 s (400 k-points) to 61 s (1,350 k-points) on 16 vCPUs (AMD EPYC), summing to 3.2 min.", "Of these, the runs added for the analysis of the shells (methods run: r²SCAN) used 27 vCPU-minutes.", "Of these, the runs added for the analysis of the Fermi level (methods run: r²SCAN) used 25 vCPU-minutes.", "A calculation may also rest on runs that weren't added for it."]}}